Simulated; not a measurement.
{"material": "amorphous SiO₂/largely crystalline HfO₂ with an oxide layer of 75% Ga and 25% Tl", "family": "dipole layers between amorphous silica and largely crystalline hafnia", "design": {"dopant": "Tl", "codopant": "Ga", "share": 75}, "added_cations_1e14_per_cm2": {"Ga": 5.44, "Tl": 1.81}, "method": "Learned potentials made this structure. NEP89 quenched the two films, and PET-MAD relaxed them, and then, with every mass set to 25 u, melted the middle of the stack at 5000 K, held it at 3200 K for 4.5 ps, cooled it to 1400 K in 9 ps and then to 100 K, and relaxed it. r²SCAN at 500 eV (PAW, Γ point, dipole correction) then relaxed it for up to 12 steps, towards 0.12 eV/Å. Atoms tagged 0 stayed where the potentials put them, and those tagged 2 moved as one body. The undoped stacks' and crystalline oxides' values were calculated beforehand in the DFT code, with the same PAW files. A threshold shift is the vacuum step of a blank, which is the same stack with a layer of HfO₂, less this stack's.", "check_against_measurements": "This method missed its check: for six elements, differences between mean shifts were 0.32 V off, where 0.25 was allowed and predicting no change gives 0.44. That supports a large change's direction, and not its size. The other quantities are unchecked. No measured shift was compared for Ga. No measured shift was compared for Tl.", "limits": "There is no silicon channel, gate metal or fixed charge, and the layer was put at the interface by hand. The potentials have no explicit long-range electrostatics. PET-MAD's energies favour large dipoles more than r²SCAN's do, so it probably exaggerates differences between layers. The slab's free faces can set its gap. The melt's height is fixed by an assumed volume for each oxide, which the added thickness mostly repeats.", "note": "This is one small glass. Its step scatters from glass to glass by 0.6 to 1.2 V, depending on the layer, so only the mean of many is a prediction. A state's shares are as the DFT code divides it among the atoms, and another division would give other shares.", "zero_of_the_shifts": "The blank only adds HfO₂ to HfO₂, which should shift nothing, yet its vacuum step lies 0.26 ± 0.05 V from that of the stack with no layer, for an unknown cause. So the zero of these shifts is unsure by about that much, and those from the blank were mostly more negative than the measured ones.", "threshold_shift_of_all_cells_V": {"mean": -0.435, "standard_error": 0.077, "cells": 125, "mean_from_the_stack_with_no_layer": -0.174}, "r2SCAN": {"vacuum_step_hafnia_less_silica_eV": -1.152, "slab_gap_eV": 3.781, "highest_filled_state_shares": {"Si": 0.0, "O": 0.95, "Hf": 0.04, "Ga": 0.0, "Tl": 0.01}, "lowest_empty_state_shares": {"Si": 0.0, "O": 0.35, "Hf": 0.29, "Ga": 0.0, "Tl": 0.35}, "threshold_shift_V": -0.99, "largest_force_left_eV_per_angstrom": 0.063, "dopants": {"Ga": {"effective_coordination_number": 3.99, "oxygen_bond_angstrom": 1.866, "share_of_its_oxygens_on_Si": 0.4, "share_of_its_oxygens_on_Hf": 0.65}, "Tl": {"effective_coordination_number": 5.17, "oxygen_bond_angstrom": 2.821, "share_of_its_oxygens_on_Si": 0.18, "share_of_its_oxygens_on_Hf": 0.91}}, "Si_O_Si_bridges": 42, "oxygens_on_one_Si": 12, "O_O_bonds": 0}, "structure_from_the_learned_potentials": {"cell_angstrom": [10.5, 10.5, 29.0], "elements": "Si Si O O O Si O Si Si O O Si O O Si O O O O O O Si O O Si Si Si Si O O O Si O O O O Si O Si O O O O O Si O O O Si O O Si O Si O O Si O O O Si O Si O O O O O Si O Si O Hf O Hf O O O O O O O O O Hf Hf Hf Hf O O O O O O O Hf Hf Hf O O O O O Hf Hf O O O O Hf O Hf O O O Hf O Hf Hf O Hf O O Hf O O O O Hf Hf Hf O Hf O O O O O Hf O Hf O O O Ga O O O Tl Ga O O Ga Ga Ga O O O Ga O Tl O", "tags": "110100111011100001001011010000100110001000000011011111000101111100111011111111111121212121222112112221222221222212122122121212212121112121111222111111111111111111", "positions_angstrom": [[10.228, 2.841, 12.452], [5.663, 7.468, 9.636], [6.332, 1.3, 5.317], [5.12, 4.138, 12.829], [5.314, 8.679, 8.525], [4.929, 1.329, 6.171], [4.383, 1.799, 11.983], [8.046, 2.829, 10.28], [0.617, 10.424, 12.061], [9.841, 3.925, 7.044], [6.504, 2.89, 10.8], [8.717, 10.295, 10.236], [2.116, 5.045, 9.961], [1.359, 10.039, 5.564], [8.41, 9.022, 7.511], [3.289, 8.158, 5.744], [5.456, 6.79, 6.54], [10.367, 1.248, 12.62], [3.045, 9.826, 7.757], [9.927, 9.384, 7.082], [4.402, 6.536, 10.113], [8.284, 3.799, 7.506], [2.842, 2.41, 10.048], [0.642, 9.336, 13.235], [10.483, 0.13, 6.209], [8.649, 6.889, 13.818], [7.74, 1.018, 6.092], [6.879, 6.454, 7.235], [4.402, 2.863, 6.251], [0.426, 1.409, 7.079], [2.868, 7.597, 12.982], [3.821, 6.833, 6.523], [3.861, 0.31, 5.481], [6.578, 1.943, 13.318], [8.962, 3.246, 11.538], [8.003, 7.577, 6.906], [0.567, 2.962, 7.47], [3.082, 6.84, 8.002], [1.633, 3.49, 10.188], [7.867, 2.301, 7.078], [8.279, 9.181, 9.103], [9.19, 0.723, 5.338], [6.716, 6.516, 8.854], [3.444, 5.372, 5.897], [4.472, 10.071, 8.53], [1.948, 3.514, 6.896], [8.703, 4.132, 16.042], [4.19, 0.065, 10.036], [2.856, 9.693, 6.127], [1.041, 3.425, 11.69], [8.488, 1.341, 9.751], [3.355, 5.742, 9.171], [6.254, 7.981, 11.035], [9.934, 3.245, 15.543], [8.104, 3.951, 9.098], [0.556, 2.949, 9.089], [3.469, 4.04, 6.846], [10.247, 10.01, 10.721], [7.447, 10.14, 6.873], [5.594, 9.596, 12.975], [5.725, 2.706, 12.187], [2.14, 0.359, 11.631], [1.781, 5.232, 15.636], [10.07, 6.682, 13.099], [3.98, 4.497, 8.352], [5.157, 0.792, 7.705], [0.78, 4.022, 16.166], [7.695, 10.134, 11.478], [3.357, 1.143, 10.916], [7.414, 4.981, 6.81], [6.866, 8.949, 12.177], [7.851, 8.136, 13.149], [7.6, 3.575, 19.378], [2.441, 8.203, 20.055], [7.474, 10.179, 19.852], [4.584, 0.026, 17.554], [9.434, 10.484, 19.634], [4.619, 5.76, 18.977], [7.665, 5.593, 13.775], [4.165, 8.176, 18.002], [7.784, 5.695, 19.143], [9.686, 7.865, 19.996], [2.383, 9.523, 23.674], [6.052, 8.322, 20.036], [2.38, 2.839, 22.149], [5.582, 1.664, 18.135], [5.88, 8.088, 22.154], [2.742, 6.737, 18.665], [4.131, 6.684, 21.668], [1.32, 7.923, 17.796], [9.382, 9.519, 23.679], [7.63, 9.206, 21.862], [2.38, 1.463, 23.621], [6.362, 6.874, 17.193], [2.138, 0.041, 19.086], [4.133, 0.174, 23.246], [5.708, 0.707, 14.599], [4.748, 4.616, 17.296], [2.381, 6.713, 23.624], [0.631, 9.206, 21.858], [0.634, 6.686, 21.667], [9.805, 6.229, 17.727], [0.631, 3.956, 21.856], [5.881, 2.84, 22.149], [7.632, 0.172, 23.247], [2.379, 4.271, 23.675], [7.629, 6.686, 21.668], [6.668, 4.072, 17.643], [4.13, 1.435, 21.665], [7.631, 5.423, 23.247], [0.633, 1.434, 21.663], [9.381, 2.839, 22.148], [1.44, 5.41, 19.355], [5.882, 4.268, 23.678], [7.705, 1.591, 18.573], [4.131, 5.423, 23.249], [7.632, 1.435, 21.664], [8.066, 5.718, 16.915], [0.632, 5.422, 23.246], [9.382, 6.71, 23.621], [0.469, 9.334, 19.133], [4.131, 3.957, 21.86], [5.567, 0.386, 19.801], [9.381, 8.089, 22.153], [2.859, 5.522, 16.866], [4.134, 9.209, 21.857], [9.381, 1.459, 23.617], [9.493, 3.838, 19.995], [2.382, 8.089, 22.151], [3.929, 9.681, 19.368], [0.632, 0.174, 23.245], [7.103, 9.795, 15.459], [5.63, 8.751, 16.598], [4.029, 1.829, 14.739], [5.88, 9.517, 23.683], [4.042, 2.891, 17.75], [9.382, 4.269, 23.676], [7.165, 9.536, 17.965], [8.317, 0.334, 16.774], [5.889, 2.971, 20.014], [10.092, 5.859, 19.756], [5.882, 1.457, 23.616], [7.632, 3.957, 21.859], [5.878, 6.708, 23.624], [4.268, 8.386, 13.728], [5.351, 7.211, 14.644], [4.342, 9.574, 15.185], [5.176, 4.508, 15.349], [1.312, 2.641, 18.743], [10.42, 7.661, 16.566], [1.104, 6.72, 15.305], [9.909, 9.427, 17.134], [3.937, 3.552, 14.269], [5.891, 5.57, 14.008], [6.202, 6.755, 19.132], [9.691, 1.732, 16.09], [6.517, 1.514, 16.304], [10.097, 3.406, 13.944], [1.131, 7.564, 13.435], [8.846, 7.139, 15.483], [2.254, 0.408, 15.966], [2.519, 4.656, 14.33]]}, "structure_after_r2SCAN": {"cell_angstrom": [10.5, 10.5, 29.0], "elements": "Si Si O O O Si O Si Si O O Si O O Si O O O O O O Si O O Si Si Si Si O O O Si O O O O Si O Si O O O O O Si O O O Si O O Si O Si O O Si O O O Si O Si O O O O O Si O Si O Hf O Hf O O O O O O O O O Hf Hf Hf Hf O O O O O O O Hf Hf Hf O O O O O Hf Hf O O O O Hf O Hf O O O Hf O Hf Hf O Hf O O Hf O O O O Hf Hf Hf O Hf O O O O O Hf O Hf O O O Ga O O O Tl Ga O O Ga Ga Ga O O O Ga O Tl O", "tags": "110100111011100001001011010000100110001000000011011111000101111100111011111111111121212121222112112221222221222212122122121212212121112121111222111111111111111111", "positions_angstrom": [[10.193, 2.841, 12.444], [5.659, 7.465, 9.632], [6.332, 1.3, 5.317], [5.031, 4.118, 12.769], [5.314, 8.679, 8.525], [4.929, 1.329, 6.171], [4.363, 1.746, 11.988], [8.016, 2.82, 10.269], [0.583, 10.424, 12.063], [9.841, 3.925, 7.044], [6.471, 2.864, 10.784], [8.683, 10.304, 10.233], [2.108, 5.045, 9.956], [1.359, 10.039, 5.564], [8.41, 9.022, 7.511], [3.289, 8.158, 5.744], [5.456, 6.79, 6.54], [10.356, 1.252, 12.633], [3.045, 9.826, 7.757], [9.927, 9.384, 7.082], [4.399, 6.53, 10.109], [8.284, 3.799, 7.506], [2.832, 2.418, 10.07], [0.61, 9.338, 13.236], [10.483, 0.13, 6.209], [8.558, 6.886, 13.737], [7.74, 1.018, 6.092], [6.879, 6.454, 7.235], [4.402, 2.863, 6.251], [0.426, 1.409, 7.079], [2.791, 7.578, 12.958], [3.821, 6.833, 6.523], [3.861, 0.31, 5.481], [6.536, 1.962, 13.321], [8.928, 3.228, 11.527], [8.003, 7.577, 6.906], [0.567, 2.962, 7.47], [3.082, 6.84, 8.002], [1.618, 3.493, 10.195], [7.867, 2.301, 7.078], [8.279, 9.181, 9.103], [9.19, 0.723, 5.338], [6.716, 6.516, 8.854], [3.444, 5.372, 5.897], [4.472, 10.071, 8.53], [1.948, 3.514, 6.896], [8.524, 4.166, 15.93], [4.164, 0.059, 10.028], [2.856, 9.693, 6.127], [1.006, 3.434, 11.687], [8.471, 1.343, 9.725], [3.349, 5.741, 9.17], [6.241, 7.976, 11.029], [9.787, 3.274, 15.517], [8.104, 3.951, 9.098], [0.556, 2.949, 9.089], [3.469, 4.04, 6.846], [10.201, 10.01, 10.737], [7.447, 10.14, 6.873], [5.524, 9.611, 12.93], [5.683, 2.691, 12.17], [2.104, 0.343, 11.612], [1.646, 5.227, 15.597], [9.99, 6.695, 13.035], [3.98, 4.497, 8.352], [5.157, 0.792, 7.705], [0.617, 4.06, 16.16], [7.627, 10.169, 11.448], [3.328, 1.127, 10.912], [7.414, 4.981, 6.81], [6.815, 8.977, 12.159], [7.817, 8.199, 13.134], [7.404, 3.585, 19.358], [2.259, 8.188, 20.015], [7.285, 10.174, 19.835], [4.4, 0.037, 17.519], [9.236, 10.476, 19.465], [4.466, 5.754, 18.919], [7.566, 5.611, 13.57], [4.012, 8.178, 17.972], [7.614, 5.699, 19.103], [9.514, 7.858, 19.967], [2.196, 9.494, 23.64], [5.88, 8.309, 20.005], [2.194, 2.81, 22.114], [5.406, 1.68, 18.093], [5.693, 8.059, 22.12], [2.588, 6.733, 18.628], [3.944, 6.656, 21.634], [1.168, 7.912, 17.736], [9.195, 9.491, 23.644], [7.444, 9.178, 21.827], [2.193, 1.434, 23.586], [6.212, 6.894, 17.148], [1.949, 0.023, 19.04], [3.946, 0.145, 23.211], [5.609, 0.721, 14.562], [4.6, 4.632, 17.225], [2.194, 6.685, 23.589], [0.444, 9.178, 21.824], [0.447, 6.657, 21.633], [9.634, 6.226, 17.691], [0.444, 3.928, 21.821], [5.694, 2.811, 22.114], [7.445, 0.144, 23.212], [2.192, 4.243, 23.64], [7.443, 6.658, 21.633], [6.506, 4.068, 17.604], [3.943, 1.407, 21.63], [7.445, 5.394, 23.213], [0.447, 1.406, 21.628], [9.194, 2.81, 22.114], [1.264, 5.418, 19.298], [5.696, 4.239, 23.643], [7.514, 1.613, 18.558], [3.944, 5.394, 23.215], [7.446, 1.406, 21.629], [7.903, 5.72, 16.873], [0.445, 5.394, 23.212], [9.195, 6.681, 23.587], [0.293, 9.306, 19.059], [3.945, 3.928, 21.826], [5.393, 0.381, 19.766], [9.194, 8.06, 22.118], [2.716, 5.537, 16.822], [3.948, 9.181, 21.823], [9.194, 1.43, 23.582], [9.31, 3.837, 19.954], [2.196, 8.061, 22.117], [3.75, 9.681, 19.332], [0.445, 0.145, 23.21], [6.993, 9.819, 15.448], [5.499, 8.778, 16.581], [3.939, 1.853, 14.701], [5.694, 9.488, 23.648], [3.882, 2.913, 17.674], [9.195, 4.241, 23.641], [6.98, 9.551, 17.94], [8.182, 0.349, 16.796], [5.693, 2.974, 19.984], [9.919, 5.846, 19.717], [5.696, 1.428, 23.581], [7.445, 3.928, 21.824], [5.692, 6.68, 23.589], [4.196, 8.392, 13.675], [5.291, 7.214, 14.552], [4.242, 9.583, 15.132], [5.073, 4.557, 15.283], [1.071, 2.615, 18.662], [10.271, 7.632, 16.506], [0.977, 6.71, 15.254], [9.738, 9.383, 17.075], [3.846, 3.572, 14.216], [5.812, 5.578, 13.913], [6.032, 6.754, 19.086], [9.546, 1.781, 16.118], [6.364, 1.515, 16.288], [10.026, 3.409, 13.928], [1.053, 7.552, 13.405], [8.709, 7.084, 15.412], [2.169, 0.437, 15.914], [2.391, 4.624, 14.311]]}, "run_times": ["melt and quench of 2 cells with the learned potential PET-MAD, 64 runs (162 atoms): 3,101 to 7,456 s each on 4 vCPUs (AMD EPYC, Intel Xeon).", "r²SCAN relaxation, 126 runs (162 atoms): 112 to 1,014 s each on 16 vCPUs (AMD EPYC, Intel Xeon).", "HSE06 single point, 4 runs (162 atoms): 435 to 557 s each on 16 vCPUs (AMD EPYC)."]}